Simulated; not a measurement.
{"film": "amorphous In–Ga oxide (In:Ga = 3:1)", "defect": "an oxygen vacancy", "method": "Plane-wave PAW DFT in VASP 6.6.1, with the potentials In_d, Ga_d_GW, Zn, O and H, at 450 eV, in a periodic amorphous cell of about 72 metal atoms, made self-consistent at the one k-point (¼, ¼, ¼). Each run begins with a rough one in PBEsol, which in a charged cell gives a BRMIX warning, as it starts from neutral atoms. Every run is a single point at a structure that r²SCAN relaxed in our DFT code, in a cell that a learned potential had quenched. A defect's structure is a minimum from a search about one site. It needn't be the lowest there, nor its charge the stable one. The cell has one defect for about 100 O, and a uniform background cancels any charge. Its O are matched to the perfect film's by the least movement, which also names any vacant site, and a distance from the defect is from the nearest of that site and its H. The O K edge is the absorption of X-rays by one O's 1s electron, in the dipole approximation, as the mean of three polarisations. The cell is made self-consistent, without spin, with a whole 1s electron or half of one taken from that O and from the cell, in the meta-GGA r²SCAN or LAK. With that density held, the empty levels are found at four special k-points. A line's energy is its level, plus the cost in total energy of the whole hole in the same functional, plus one constant for each method, which puts crystalline ZnO's highest peak at 537.6 eV, the median of seven published spectra, which span 1.1 eV. Lines are Gaussians, 1 eV wide at half height, and there are no vibrations or excitations of a second electron. Everything is for 528 to 548 eV. The edge is where the cross-section first reaches 0.25 Mb, the mean energy is weighted by it, and a peak is a maximum that stands out by 3% of the highest. An initial-state shift is the depth of r²SCAN's 1s level with no hole, less the mean in the perfect cell. For that, the levels of the half of the atoms that lie furthest from the defect are aligned with the perfect cell's. The O is the hydroxyl's, or at a vacancy the one within 4 Å whose level the vacancy changes most, up or down. It's compared with the O at the same site of the perfect film. A film's spectrum would be the mean over all its O. In, Ga and Zn count as bonded to O within 2.65, 2.35 and 2.5 Å, and to H within 2.45, 2.2 and 2.25, and H to O within 1.3.", "film's_making": "The film is modelled by 8 cubic, periodic and stoichiometric cells of 180 atoms, with no surface and no hydrogen of their own. A learned potential cooled each from a melt, at 10 K/ps from 1,900 to 700 K, at no pressure. r²SCAN relaxed the cells to zero pressure, though a cube keeps a shear stress of about 1 GPa, and aged them: it put a vacancy (neutral, and +2) or a proton at each O, or a hydride beside each metal atom, relaxed, undid that and relaxed again, and kept any form that was over 0.04 eV lower with no O–O or metal–metal bond. A wider search can still find lower ones. A sputtered or ALD film isn't made so, and its structure may differ.", "known_errors": "At three sites in r²SCAN with a whole hole, a 3×3×3 mesh in place of the four k-points changed the cross-section by 1% on average, and moved the edge and peaks by at most 0.1 eV, though a faint peak can come or go. No larger cell was tried, and no second code has repeated a spectrum.", "lab_check": "Six measured peaks of crystalline β-Ga₂O₃, In₂O₃ and Mg(OH)₂ were compared with our nearest ones. On the scale that we had fixed beforehand, from the highest peaks of ZnO and MgO, r²SCAN's with a whole hole were 1.0 eV off on average, or 30% of the peaks' spacing, which misses our bar of 15%. That matched different peaks of MgO, so after seeing the spectra we set the scale here on ZnO alone. On it the miss is 0.5 eV (15%) with a whole hole in either functional, which is no fresh test. Half a hole does as well on the oxides, but gives no separate first peak in the hydroxide. The heights weren't checked, and we found no measured spectrum of a film like these or of a defect.", "series": "O K edges: oxygen vacancies in amorphous In–Ga oxide (In:Ga = 3:1)", "cell": {"name": "cell 6, site 169", "atoms_with_no_defect": "In54 Ga18 O108", "side_Å": 13.28, "film's_density_g/cm³": 6.51}, "charge": "0", "metals_about_the_vacant_site_in_the_perfect_film": "In3", "atoms_within_4_Å_of_the_defect_or_described_below,_by_their_numbers_in_this_cell,_xyz_in_Å": "the vacant site: 0.00 0.00 0.00; In 1: -0.26 0.83 1.30; In 15: 2.20 -0.32 0.11; In 7: -1.51 -1.83 -0.99; O 177: 1.90 -0.28 -1.97; In 12: 0.25 0.85 -2.64; O 131: 1.57 -2.26 0.98; Ga 54: 0.03 -2.15 2.07; O 141: -1.49 -2.42 1.04; O 155: -2.27 1.27 1.57; O 134: 0.09 -0.57 3.02; O 78: 0.36 -2.75 -1.46; O 167: -1.24 -0.77 -2.84; O 126: 0.60 2.83 1.40; O 175: 2.80 1.73 0.06; O 111: -1.54 1.94 -2.27; O 161: -3.36 -0.51 -0.63; O 146: 1.05 2.72 -1.94; Ga 65: 1.66 3.20 -0.19; O 137: 3.05 -0.11 2.15; Ga 56: 1.45 -3.64 -0.29", "about_this_form": ["In r²SCAN this form's highest filled level lies 0.3 to 0.7 eV under the conduction edge. "], "O": "atom 134", "is": "the most changed O within 4 Å", "neighbours_(and_how_many_O_each_metal_has)": "Ga at 1.85 Å (4 O), In at 2.16 Å (5 O), In at 2.24 Å (3 O)", "from_the_defect_Å": 3.08, "in_the_perfect_film": "Ga at 1.85 Å (4 O), In at 2.10 Å (5 O), In at 2.19 Å (5 O), In at 2.64 Å (6 O)", "moved_from_there_Å": 0.11, "initial-state_shift_in_r²SCAN_eV": 0.31, "of_which_the_change_from_the_perfect_film_eV": -0.29, "absorption_in_the_perfect_film": {"cross-section_in_Mb_at_every_0.5_eV_from_528_eV": {"r²SCAN, whole hole": "0.00 0.00 0.00 0.00 0.00 0.01 0.04 0.11 0.25 0.51 0.83 0.93 0.92 0.96 0.85 0.73 0.73 0.76 0.76 0.79 0.86 0.87 0.76 0.61 0.47 0.38 0.35 0.35 0.37 0.38 0.35 0.31 0.26 0.24 0.24 0.25 0.28 0.33 0.36 0.35 0.39", "r²SCAN, half a hole": "0.00 0.00 0.00 0.00 0.01 0.02 0.07 0.15 0.28 0.53 0.81 0.86 0.87 0.93 0.92 0.84 0.80 0.85 0.89 0.99 1.16 1.16 0.96 0.78 0.63 0.52 0.47 0.48 0.51 0.48 0.42 0.35 0.30 0.29 0.28 0.30 0.34 0.37 0.37 0.39 0.42", "LAK, whole hole": "0.00 0.00 0.00 0.00 0.00 0.01 0.04 0.11 0.26 0.53 0.83 0.91 0.90 0.93 0.84 0.74 0.73 0.74 0.73 0.73 0.80 0.82 0.74 0.59 0.45 0.36 0.33 0.33 0.35 0.37 0.35 0.31 0.27 0.24 0.24 0.25 0.28 0.33 0.35 0.35 0.39"}, "peaks_in_eV_(and_Mb)": {"r²SCAN, whole hole": "534.4 (0.96), 538.3 (0.88), 542.3 (0.39)", "r²SCAN, half a hole": "534.7 (0.94), 538.2 (1.20), 542.0 (0.51)", "LAK, whole hole": "534.4 (0.93), 538.3 (0.83), 542.5 (0.37)"}, "edge_eV": {"r²SCAN, whole hole": 532.0, "r²SCAN, half a hole": 531.91, "LAK, whole hole": 531.97}, "mean_energy_eV": {"r²SCAN, whole hole": 538.25, "r²SCAN, half a hole": 538.47, "LAK, whole hole": 538.24}}, "absorption_with_the_defect": {"cross-section_in_Mb_at_every_0.5_eV_from_528_eV": {"r²SCAN, whole hole": "0.00 0.00 0.00 0.00 0.01 0.04 0.09 0.17 0.33 0.60 0.80 0.87 0.95 0.99 0.91 0.78 0.77 0.81 0.80 0.82 0.86 0.79 0.61 0.45 0.35 0.32 0.33 0.36 0.38 0.35 0.30 0.26 0.23 0.23 0.23 0.23 0.27 0.32 0.37 0.40 0.44", "r²SCAN, half a hole": "0.00 0.00 0.00 0.01 0.04 0.09 0.14 0.23 0.40 0.57 0.70 0.84 1.00 1.07 0.94 0.86 0.92 0.94 0.97 1.10 1.19 1.03 0.78 0.58 0.46 0.43 0.47 0.50 0.48 0.42 0.34 0.29 0.27 0.26 0.26 0.28 0.32 0.37 0.40 0.43 0.45", "LAK, whole hole": "0.00 0.00 0.00 0.00 0.01 0.04 0.10 0.18 0.35 0.61 0.79 0.85 0.92 0.98 0.89 0.76 0.77 0.78 0.74 0.77 0.83 0.76 0.58 0.42 0.33 0.30 0.31 0.34 0.36 0.34 0.31 0.27 0.23 0.23 0.22 0.23 0.28 0.33 0.37 0.41 0.45"}, "peaks_in_eV_(and_Mb)": {"r²SCAN, whole hole": "534.4 (0.99), 538.0 (0.86), 541.9 (0.38)", "r²SCAN, half a hole": "534.4 (1.07), 537.9 (1.19), 541.6 (0.50)", "LAK, whole hole": "534.4 (0.98), 536.3 (0.78), 538.0 (0.83), 542.0 (0.36)"}, "edge_eV": {"r²SCAN, whole hole": 531.79, "r²SCAN, half a hole": 531.56, "LAK, whole hole": 531.75}, "mean_energy_eV": {"r²SCAN, whole hole": 538.05, "r²SCAN, half a hole": 538.18, "LAK, whole hole": 538.05}}, "change_from_the_perfect_film_eV": {"edge": {"r²SCAN, whole hole": -0.21, "r²SCAN, half a hole": -0.35, "LAK, whole hole": -0.22}, "mean energy": {"r²SCAN, whole hole": -0.2, "r²SCAN, half a hole": -0.29, "LAK, whole hole": -0.19}}, "run_times": ["r²SCAN ground state, with core levels and field gradients, in VASP, 2 runs (179 to 180 atoms): 853 to 1,011 s each on 16 vCPUs (AMD EPYC, Intel Xeon).", "r²SCAN single point with a core hole, and its absorption at that density, in VASP, 2 runs (179 to 180 atoms): 1,551 to 3,439 s each on 16 vCPUs (AMD EPYC).", "r²SCAN single point with half a core hole, and its absorption at that density, in VASP, 2 runs (179 to 180 atoms): 2,087 to 2,716 s each on 16 vCPUs (AMD EPYC, Intel Xeon).", "LAK single point with a core hole, and its absorption at that density, in VASP, 2 runs (179 to 180 atoms): 2,014 to 2,043 s each on 16 vCPUs (AMD EPYC, Intel Xeon).", "LAK ground state, with core levels and field gradients, in VASP, 2 runs (179 to 180 atoms): 806 to 1,138 s each on 16 vCPUs (AMD EPYC)."]}